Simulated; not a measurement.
{"formula": "ZnCr2S4", "space_group": "Fd-3m", "property": "the optical frequencies, with the atoms that move in each", "method": {"name": "lattice dynamics at Γ, starting from the crystal as relaxed in optB86b-vdW", "program": "VASP 6.6.1", "run_in": "optB86b-vdW", "as_run": ["VASP calculated the vibrations at Γ from displacements in optB86b-vdW, for the relaxed crystal, in its magnetic order and averaged over that order's domains."], "in_general": "The harmonic frequencies at the zone centre of the primitive cell are calculated in the ground state's own method and magnetic order, for a metal or an insulator. They leave out the longitudinal shift, anharmonicity and the rest of the zone, so they can't show that a crystal is stable. Against 15 or more crystals' measurements, r²SCAN's and HSE06's highest frequency was typically 2 or 3% off, more if soft. Our DFT code gives the force constants, or VASP the forces on displaced atoms, from which our own scripts take them. The scripts impose the crystal's symmetry and the acoustic sum rule, and find the modes."}, "notes": ["VASP calculated the vibrations at Γ from displacements in optB86b-vdW, for the relaxed crystal, in its magnetic order and averaged over that order's domains."], "structure": {"origin_choice": 2, "cell": {"a": 9.946}, "sites": [["Zn", "8a", 0.125, 0.125, 0.125], ["Cr", "16d", 0.5, 0.5, 0.5], ["S", "32e", 0.2598, 0.2598, 0.2598]], "relaxed_in": "optB86b-vdW", "starting_structure": "a measured one from the Crystallography Open Database"}, "values": {"lowest_optical_vibration_at_Γ_in_cm⁻¹": 113, "highest_vibration_at_Γ_without_the_longitudinal_shift_in_cm⁻¹": 382}, "notes_on_the_results": {"notes": ["Optical vibrations at Γ in cm⁻¹, each with the element that has the largest share of its kinetic energy: 113 (×3, 45% Zn), 130 (×3, 87% Zn), 133 (×3, 57% Cr), 190 (×2, 76% Cr), 239 (×3, 52% Cr), 242 (×3, 100% S), 254 (×2, 100% S), 267 (82% Cr), 287 (×3, 96% S), 303 (×3, 57% S), 308 (×2, 76% S), 325 (×3, 52% Cr), 347 (×3, 91% S), 372 (×3, 65% S), 378 (82% S), 382 (100% S). In a polar crystal these are the transverse frequencies.", "Each element's frequency in cm⁻¹, if one of its atoms moved in every primitive cell, all in step, with the other atoms held, as a root mean square over sites and directions: Zn 166, Cr 247 and S 286. The root mean square of all the frequencies at Γ, with the three acoustic ones as zero, is 261 cm⁻¹."]}, "run_times": {"this_calculation": ["VASP, optB86b-vdW forces in one displaced cell for Γ phonons, 16 runs (28 atoms, 64 k-points, spin-polarised): 13 to 30 min each on 16 vCPUs, summing to 5.0 h."]}}